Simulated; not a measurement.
{"formula": "Y6Zn2Ga", "space_group": "Immm", "property": "plasma frequency and Fermi velocity", "method": {"name": "r²SCAN", "program": "The DFT code and BoltzTraP2 26.3.1", "known_error": "In our tests on 28 metals, its plasma frequencies missed the measured ones by 13% in the median and were mostly too high, most of all in the magnets Fe and FeSn, at 1.7 and 2.6 times the measured."}, "notes": ["BoltzTraP2 interpolated the bands from 512 irreducible k-points. The sums over the Fermi surface are at 300 K, without spin–orbit coupling. The plasma frequency is Drude's, unscreened. All electrons are taken to have one mean free path λ, which isn't calculated. Correlations that make electrons heavier are left out."], "structure": {"cell": {"a": 9.744, "b": 9.809, "c": 10.04}, "sites": [["Y", "8l", 0, 0.21, 0.1783], ["Y", "8m", 0.3041, 0, 0.2413], ["Y", "8n", 0.3226, 0.2681, 0], ["Zn", "4e", 0.1385, 0, 0], ["Zn", "4i", 0, 0, 0.3763], ["Ga", "2b", 0, 0.5, 0.5], ["Ga", "2d", 0.5, 0, 0.5]], "relaxed_in": "r²SCAN", "starting_structure": "a calculated one from the Alexandria database"}, "values": {"plasma_frequency_eV": 1.68, "rms_fermi_velocity_1e5_m_per_s": 1.95, "resistivity_times_mean_free_path_1e-16_ohm_m2": 37.4, "lowest_plasma_frequency_eV": 1.41, "highest_plasma_frequency_eV": 1.8, "resistivity_times_mean_free_path_along_best_axis_1e-16_ohm_m2": 33.3, "resistivity_times_mean_free_path_along_worst_axis_1e-16_ohm_m2": 48.5}, "ground_state": {"method": "r²SCAN", "program": "dft", "energy_above_hull_meV_per_atom": 51, "magnetic_order": "none"}, "notes_on_the_results": {"notes": ["The plasma frequency is 1.80 eV along a, 1.79 along c and 1.41 along b, with a root mean square of 1.68. On their own k-mesh, these sums have 0.76 states per eV and atom at the Fermi level.", "The resistivity times λ is 33.3 × 10⁻¹⁶ Ω m² along a, 33.9 along c and 48.5 along b, with a harmonic mean of 37.4."]}, "run_times": {"this_property": ["r²SCAN single point with band energies, 7 runs (18 atoms, 96 k-points): from 12 s (bands at 38 k-points) to 1.8 min (bands at 512 k-points) on 16 vCPUs, summing to 4.3 min.", "BoltzTraP2, band interpolation and Boltzmann transport, 4 runs (18 atoms): from 3 s (12 bands, 89 irreducible k-points) to 6 s (12 bands, 512 irreducible k-points) on 4 vCPUs (AMD EPYC), summing to 16 s.", "Together these used 70 vCPU-minutes."]}}